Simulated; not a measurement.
{"formula": "MoFeNiRh", "space_group": "I-4m2", "property": "relaxed structure and formation energy", "method": {"name": "r²SCAN", "program": "dft", "known_error": "On magnetic metals in our tests, it missed measured formation enthalpies by 0.08 eV per atom and volumes by 2% on average. Its competing phases and elements may have used any of our builds. Put on one zero, their energies agreed within 0.13 meV per atom in nine of ten, but about one magnetic run in fifty ended in another state."}, "notes": ["A learned potential took the relaxation's first steps, and DFT finished it. No distortion of lower symmetry was looked for, except any that an order of spins or orbitals brings, so the crystal may be unstable against one.", "The hull is built from a list of measured and predicted phases of these elements, in the same method. Most of those were relaxed by a learned potential and then loosely by DFT, which in a few left the potential's cell as it was.", "In our tests the cohesive energies of 22 transition metals missed by 0.4 eV per atom on average, and a compound carries its elements' errors in proportion.", "The states at the Fermi level are averaged over about 0.1 eV.", "Our list of phases has no other structure of this formula, so none was compared.", "r²SCAN puts the magnetic metals Cr, Fe and Co too low in energy beside many of their compounds, so one that has been made can seem unstable, most of all where that element is among its competing phases. In our tests, the formation energies of CoSb, Co₂P, Zr₂Co, HfCo₂, FeGe, FeSi and Cr₃Si lay about 0.1 to 0.2 eV per atom above measured ones, but those of Pt's alloys with Cr or Fe (CrPt₃, FePt, FePt₃ and Fe₃Pt) lay about as far below.", "r²SCAN can give a metal moments that are too large, or that the real one lacks, and can choose the wrong order."], "structure": {"cell": {"a": 3.703, "c": 7.517}, "sites": [["Mo", "2a", 0, 0, 0], ["Fe", "2b", 0, 0, 0.5], ["Ni", "2c", 0, 0.5, 0.25], ["Rh", "2d", 0, 0.5, 0.75]], "relaxed_in": "r²SCAN", "before_relaxation": {"source": "a calculated one from the Alexandria database", "space_group": "I-4m2", "cell": {"a": 3.708, "c": 7.624}, "sites": [["Mo", "2a", 0, 0, 0], ["Fe", "2b", 0, 0, 0.5], ["Ni", "2c", 0, 0.5, 0.25], ["Rh", "2d", 0, 0.5, 0.75]]}}, "values": {"formation_energy_eV_per_atom": -0.069, "energy_above_hull_meV_per_atom": 89, "cohesive_energy_eV_per_atom": 5.17, "band_gap_eV": 0.0, "states_at_fermi_level_per_eV_per_atom": 0.57, "unenhanced_sommerfeld_coefficient_mJ_per_K2_per_mol_of_atoms": 1.34, "density_g_per_cm3": 10.1, "volume_Å3_per_atom": 12.88, "magnetic_order": "ferromagnetic", "kind_of_order_is_decided_in_this_method": true, "net_moment_μB_per_formula_unit": 2.65, "dimensions_of_bonding": 3, "is_polar": false, "nearest_neighbours_Å": {"Mo–Fe": 2.62, "Ni–Rh": 2.62}, "neighbours": {"Mo": "4 Fe at 2.62 Å, 4 Ni at 2.64 Å and 4 Rh at 2.64 Å [cuboctahedron]", "Fe": "4 Mo at 2.62 Å, 4 Ni at 2.64 Å and 4 Rh at 2.64 Å [cuboctahedron]", "Ni": "4 Rh at 2.62 Å, 4 Mo at 2.64 Å and 4 Fe at 2.64 Å [cuboctahedron]", "Rh": "4 Ni at 2.62 Å, 4 Mo at 2.64 Å and 4 Fe at 2.64 Å [cuboctahedron]"}, "shortest_distances_of_other_pairs_Å": {"Mo–Mo": 3.7, "Fe–Fe": 3.7, "Ni–Ni": 3.7, "Rh–Rh": 3.7}, "lowest_mixture_of_other_formulas": [{"formula": "FeNi3", "space_group": "Pm-3m", "share_of_atoms": 0.333, "formation_energy_eV_per_atom": -0.13, "structure_is_from": "the Materials Project"}, {"formula": "Fe5Rh3", "space_group": "Cmmm", "share_of_atoms": 0.267, "formation_energy_eV_per_atom": -0.212, "structure_is_from": "Alexandria"}, {"formula": "MoRh2", "space_group": "Pnma", "share_of_atoms": 0.225, "formation_energy_eV_per_atom": -0.256, "structure_is_from": "Alexandria"}, {"formula": "Mo", "share_of_atoms": 0.175}], "energy_above_that_mixture_meV_per_atom": 89}, "notes_on_the_results": {"notes": ["The formation energy is relative to bcc Mo, ferromagnetic bcc Fe, ferromagnetic fcc Ni and fcc Rh."]}, "run_times": {"relaxation_and_ground_state": ["The learned potential PET-OMat, first guess at the structure, which DFT may not use (4 atoms): 13 s on 4 vCPUs (AMD EPYC).", "r²SCAN single point, 2 runs (4 atoms, spin-polarised): 14 s (200 k-points) and 19 s (600 k-points, light settings) on 4 vCPUs (AMD EPYC).", "r²SCAN relaxation (4 atoms, 800 k-points, spin-polarised, 5 steps): 19 s on 4 vCPUs (AMD EPYC).", "r²SCAN relaxation, 3 runs (spin-polarised): from 19 s (8 atoms, 384 k-points, 5 steps) to 23 s (8 atoms, 968 k-points, 4 steps) on 16 vCPUs (AMD EPYC), summing to 62 s.", "r²SCAN single point, 10 runs: from 7 s (4 atoms, 600 k-points, light settings) to 41 s (8 atoms, 968 k-points, spin-polarised) on 4 vCPUs (AMD EPYC), summing to 3.3 min.", "r²SCAN single point, 3 runs (spin-polarised): from 19 s (16 atoms, 256 k-points, light settings) to 20 s (8 atoms, 1,008 k-points) on 16 vCPUs (AMD EPYC), summing to 59 s.", "r²SCAN single point with band energies (4 atoms, 3,888 k-points, bands at 336 k-points, spin-polarised): 23 s on 16 vCPUs (AMD EPYC).", "Together these used 56 vCPU-minutes."]}}